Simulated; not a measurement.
{"formula": "SrCaY4S8", "space_group": "R3m", "property": "electric field gradients and quadrupole couplings", "method": {"name": "r²SCAN+rVV10", "program": "dft", "known_error": "In our tests on 74 crystals, 83 quadrupole couplings of various elements lay typically 10% from the measured ones, and within 25% four times in five, though small ones can be far off."}, "notes": ["The gradients are for atoms at rest. Vzz is the tensor's principal value of largest size. A coupling is the size of eQVzz/h, for the isotope's tabulated quadrupole moment Q (Stone, IAEA, INDC(NDS)-0833, 2021). A site's number counts its element's sites in the structure's order.", "The remaining notes are on the crystal's structure and ground state.", "The gap in r²SCAN+rVV10 is typically 20 to 30% too narrow, by our tests."], "structure": {"cell": {"a": 8.092, "c": 20.25}, "sites": [["Sr", "3a", 0, 0, 0], ["Ca", "3a", 0, 0, 0.3748], ["Y", "3a", 0, 0, 0.6222], ["Y", "9b", 0.1698, 0.8302, 0.8313], ["S", "3a", 0, 0, 0.239], ["S", "3a", 0, 0, 0.7558], ["S", "9b", 0.1575, 0.8425, 0.0923], ["S", "9b", 0.1725, 0.8275, 0.5742]], "relaxed_in": "r²SCAN+rVV10", "starting_structure": "a calculated one from the Alexandria database"}, "values": {"sites": {"Sr": {"Vzz_1e21_V_per_m2": -2.42, "asymmetry": 0.0, "isotope": "87Sr", "quadrupole_coupling_size_MHz": 17.8, "highest_NQR_line_MHz": 2.97}, "Ca": {"Vzz_1e21_V_per_m2": -0.34, "asymmetry": 0.0, "isotope": "43Ca", "quadrupole_coupling_size_MHz": 0.339, "highest_NQR_line_MHz": 0.073}, "Y1": {"Vzz_1e21_V_per_m2": -0.87, "asymmetry": 0.0}, "Y2": {"Vzz_1e21_V_per_m2": 2.67, "asymmetry": 0.22}, "S1": {"Vzz_1e21_V_per_m2": 0.015, "asymmetry": 0.0, "Vzz_axis": "along c (towards a neighbouring Ca)", "isotope": "33S", "quadrupole_coupling_size_MHz": 0.026, "highest_NQR_line_MHz": 0.013}, "S2": {"Vzz_1e21_V_per_m2": 1.43, "asymmetry": 0.0, "Vzz_axis": "along c (towards a neighbouring Y)", "isotope": "33S", "quadrupole_coupling_size_MHz": 2.4, "highest_NQR_line_MHz": 1.2}, "S3": {"Vzz_1e21_V_per_m2": -1.64, "asymmetry": 0.06, "Vzz_axis": "towards a neighbouring Sr", "isotope": "33S", "quadrupole_coupling_size_MHz": 2.75, "highest_NQR_line_MHz": 1.38}, "S4": {"Vzz_1e21_V_per_m2": -2.07, "asymmetry": 0.54, "Vzz_axis": "at 70° to its shortest bond (to Y)", "isotope": "33S", "quadrupole_coupling_size_MHz": 3.48, "highest_NQR_line_MHz": 1.82}}}, "ground_state": {"method": "r²SCAN+rVV10", "program": "dft", "energy_above_hull_meV_per_atom": 136, "magnetic_order": "none"}, "notes_on_the_results": {"notes": ["By Löwdin's projections, S2's p orbital along the axis of Vzz holds 1.60 electrons, and the two across it 1.65 each on average; S3's p orbital along the axis of Vzz holds 1.66 electrons, and the two across it 1.62 each on average; S4's p orbital along the axis of Vzz holds 1.66 electrons, and the two across it 1.61 each on average. These counts move charge from anions to cations, so they compare only between sites with like neighbours, and to about 0.03 electron. In our tests an imbalance of under 0.2 electron followed the gradient poorly."]}, "run_times": {"this_property": ["r²SCAN+rVV10 single point with electric field gradients (14 atoms, 5×5×5 k-mesh): 26 s on 4 vCPUs (AMD EPYC).", "r²SCAN+rVV10 single point (14 atoms, 5×5×5 k-mesh): 34 s on 4 vCPUs (AMD EPYC).", "Together these used 4.0 vCPU-minutes."]}}